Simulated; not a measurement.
{"formula": "LaAu9Zn3", "space_group": "C2/m", "property": "plasma frequency and Fermi velocity", "method": {"name": "r²SCAN", "program": "The DFT code and BoltzTraP2 26.3.1", "known_error": "In our tests on 28 metals, its plasma frequencies missed the measured ones by 13% in the median and were mostly too high, most of all in the magnets Fe and FeSn, at 1.7 and 2.6 times the measured."}, "notes": ["BoltzTraP2 interpolated the bands from 5392 irreducible k-points. The sums over the Fermi surface are at 300 K, without spin–orbit coupling. The plasma frequency is Drude's, unscreened. All electrons are taken to have one mean free path λ, which isn't calculated. Correlations that make electrons heavier are left out."], "structure": {"cell": {"a": 5.346, "b": 13.407, "c": 6.94, "beta": 108.33}, "sites": [["La", "2a", 0, 0, 0], ["Au", "2c", 0, 0, 0.5], ["Au", "8j", 0.0793, 0.3907, 0.215], ["Au", "8j", 0.1358, 0.178, 0.3315], ["Zn", "2d", 0, 0.5, 0.5], ["Zn", "4e", 0.25, 0.25, 0]], "relaxed_in": "r²SCAN", "starting_structure": "a calculated one from the Alexandria database"}, "values": {"plasma_frequency_eV": 4.85, "rms_fermi_velocity_1e5_m_per_s": 7.01, "resistivity_times_mean_free_path_1e-16_ohm_m2": 15.5, "lowest_plasma_frequency_eV": 4.57, "highest_plasma_frequency_eV": 5.02, "resistivity_times_mean_free_path_along_best_axis_1e-16_ohm_m2": 14.6, "resistivity_times_mean_free_path_along_worst_axis_1e-16_ohm_m2": 17.0}, "ground_state": {"method": "r²SCAN", "program": "dft", "energy_above_hull_meV_per_atom": 0, "magnetic_order": "none"}, "notes_on_the_results": {"notes": ["The plasma frequency is 5.02 eV along b, 4.95 along c and 4.57 normal to the bc plane, with a root mean square of 4.85. On their own k-mesh, these sums have 0.33 states per eV and atom at the Fermi level.", "The resistivity times λ is 14.6 × 10⁻¹⁶ Ω m² along b, 15.2 at 4° from c and 17.0 at 4° from the normal to the bc plane, with a harmonic mean of 15.5."]}, "run_times": {"this_property": ["r²SCAN single point with band energies, 17 runs (13 atoms, 240 k-points): from 16 s (bands at 114 k-points) to 51 s (bands at 320 k-points) on 16 vCPUs (AMD EPYC), summing to 11 min.", "BoltzTraP2, band interpolation and Boltzmann transport, 4 runs (13 atoms, 6 bands): from 4 s (114 irreducible k-points) to 16 s (1,958 irreducible k-points) on 4 vCPUs (AMD EPYC), summing to 34 s.", "BoltzTraP2, band interpolation and Boltzmann transport (13 atoms, 6 bands, 5,392 irreducible k-points): 96 s on 32 vCPUs (AMD EPYC).", "Together these used 3.8 vCPU-hours."]}}